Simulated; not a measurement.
{"formula": "Ta2Nb4Si3C3", "space_group": "C2/c", "property": "orbital make-up of the electronic states", "method": {"name": "r²SCAN, with Löwdin's projections of the states", "program": "our DFT code", "known_error": "In our tests on 61 crystals, our DFT code and VASP agreed within 0.05 eV on a centre and 1 point on a share nine times in ten, but another choice of orbitals often changes a share by 10 to 60% of itself, and typically moves a centre by 0.1 eV, or by 0.3 for an early metal's d and 0.7 for a metal's p."}, "notes": ["Our DFT code projects the states on free atoms' orbitals, made orthogonal by Löwdin's method, and our own script averages over energy, so counts and shares are approximate.", "A shell's centre is the mean energy of the middle 80% of its filled states, over all its element's atoms, and its marks are the means around their 10% and 90% points. Its count includes its share of the bonds, so a formally empty shell has one too.", "Energies are from the Fermi level, and states are counted down to −17 eV. A shell may have gaps between its marks, so its centre is a mean and needn't be a level. Weight in a distant band can pull a mark far out, and the centre too.", "Densities of states are of both spins, and are converged to about 5%, except beside narrow peaks and in dips. Those at the Fermi level are averaged over about 0.1 eV, so beside a steep edge they take in its tail.", "The rest of the states lies in shells that aren't named, such as most elements' outer s, or in no orbital, as between the atoms. Most metals' empty p shells aren't projected on, so their neighbours' counts and shares take in part of that weight.", "These states are calculated without spin–orbit coupling, which would split Ta 5d."], "values": {"filled_shells": {"Ta 5d": {"electrons_per_atom": 4.0, "centre_eV": -3.71, "lower_mark_eV": null, "upper_mark_eV": -0.8}, "Nb 4d": {"electrons_per_atom": 4.2, "centre_eV": -3.5, "lower_mark_eV": null, "upper_mark_eV": -0.7}, "Si 3p": {"electrons_per_atom": 2.8, "centre_eV": -3.42, "lower_mark_eV": -6.8, "upper_mark_eV": -1.1}, "C 2p": {"electrons_per_atom": 3.2, "centre_eV": -4.8, "lower_mark_eV": -6.3, "upper_mark_eV": -3.2}}, "states_at_the_fermi_level_per_eV_per_atom": 0.29, "mean_states_per_eV_per_atom_in_ranges_from_the_fermi_level": {"−1.5 to 0 eV": 0.37, "−0.3 to 0 eV": 0.32, "0 to 0.3 eV": 0.32, "0 to 1.5 eV": 0.42}, "shares_at_the_fermi_level_percent": {"Nb 4d": 48, "Ta 5d": 21, "Si 3p": 18, "C 2p": 7, "the rest": 6}, "states_at_the_fermi_level_per_eV_per_atom_of_its_element": {"Ta 5d": 0.36, "Nb 4d": 0.43, "Si 3p": 0.21, "C 2p": 0.086}}, "structure": {"cell": {"a": 9.668, "b": 5.584, "c": 12.731, "beta": 104.66}, "sites": [["Ta", "8f", 0.0522, 0.0842, 0.9041], ["Nb", "8f", 0.1158, 0.4181, 0.0976], ["Nb", "8f", 0.2167, 0.4158, 0.4025], ["Si", "4e", 0, 0.5854, 0.25], ["Si", "8f", 0.1655, 0.0823, 0.2498], ["C", "4c", 0.25, 0.25, 0], ["C", "8f", 0.0821, 0.2464, 0.5]], "relaxed_in": "r²SCAN", "starting_structure": "a calculated one from the Open Quantum Materials Database"}, "ground_state": {"method": "r²SCAN", "program": "our DFT code", "energy_above_hull_meV_per_atom": 83, "magnetic_order": "none"}, "notes_on_the_results": {"notes": ["Part of Ta 5d lies far down, among the s bands, which pull its lower mark down to −8.7 eV, so that isn't given as a value.", "Part of Nb 4d lies far down, among the s bands, which pull its lower mark down to −8.3 eV, so that isn't given as a value.", "Within 1.5 eV of the Fermi level the density of states, per eV and atom and averaged over about 0.1 eV, is highest (0.63) at the upper end of that range. Within 1.5 eV of the Fermi level it is lowest (0.29) at −1.45 eV."]}, "run_times": {"this_property": ["Our DFT code, r²SCAN single point with density of states (24 atoms, 192 k-points, 1,176-point k-mesh for the density of states): 3.1 min on 16 vCPUs (Intel Xeon)."]}}